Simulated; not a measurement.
{"formula": "Ga2O3", "space_group": "R-3c", "property": "self-trapping of a carrier as a small polaron", "of": {"carrier": "electron"}, "method": {"name": "r²SCAN supercell at one k-point, searched from several distortions in PBEsol, with the carrier's self-interaction avoided by taking its energy from an orbital of the distorted, neutral cell and its forces from a run with a twentieth of it", "program": "VASP 6.6.1, with our DFT code for the permittivities", "known_error": "In 34 cases in oxides and halides, of which only three were free holes, it agreed with measurement on whether a carrier traps itself."}, "notes": ["A starting distortion around a single atom was calculated for Ga, and for no other element.", "The remaining notes are on the crystal's structure and ground state.", "The measured crystal that matches it was made under high pressure, and may be only metastable at normal pressure.", "A real form can lie above another if it is made at high pressure or temperature. DFT can also misrank two forms, as r²SCAN puts rutile above anatase, and hcp Co above bcc.", "The gap in r²SCAN is typically 20 to 30% too narrow, by our tests."], "caution": "The crystal's structure or ground state is in some doubt; see the notes after the results.", "values": {"trapping_energy_eV": 0.0}, "structure": {"cell": {"a": 4.985, "c": 13.441}, "sites": [["Ga", "12c", 0, 0, 0.1446], ["O", "18e", 0.3036, 0, 0.25]], "relaxed_in": "r²SCAN", "starting_structure": "a measured one from the Crystallography Open Database"}, "ground_state": {"method": "r²SCAN", "program": "our DFT code", "energy_above_hull_meV_per_atom": 18, "magnetic_order": "none"}, "notes_on_the_results": {"notes": ["The supercell has 80 atoms, and its images lie 10.0 Å apart. In that cell, at one mean-value k-point, away from Γ, VASP relaxed two starting distortions with PBEsol, in which none bound the electron, and then the likeliest of them with r²SCAN. In r²SCAN, at that k-point, the undistorted cell's lowest empty orbital is 52% on Ga and 48% on O, counting only what lies within spheres about the atoms, which would miss much of it if it is s-like.", "No self-trapped electron was found. From the likeliest starting structure it spread too far to count as localised in both functionals, even when the forces that it exerts on the atoms were artificially increased. So the trapping energy is given as 0. A large polaron, wider than the cell, isn't ruled out.", "The remaining notes are on the crystal's structure and ground state.", "The crystal lies 18 meV per atom above another structure of this formula, a measured one (COD 2004987) in space group C2/m."]}, "run_times": {"this_property": ["Our DFT code, r²SCAN single point (10 atoms, 98 k-points): 4 s on 4 vCPUs (AMD EPYC).", "Our DFT code, r²SCAN DFPT Γ-point phonons, permittivity and Born charges with their ground state (10 atoms, 98 k-points, 98-point k-mesh for the density and further k-points of its own for the field's response): 11 s on 16 vCPUs (AMD EPYC).", "pydefect, finite-size charge corrections: 3 s on 4 vCPUs (AMD EPYC)."]}}